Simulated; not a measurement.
{"formula": "Mn3B4", "space_group": "Immm", "property": "optical response and colour of a metal", "method": {"name": "r²SCAN", "program": "dft", "known_error": "In our tests on 21 metals, its reflectance near 633 nm missed the measured one by 4 percentage points in the median, but by 19 to 28 in copper, TiN and AuAl₂, and in an earlier test by 38 in VN."}, "notes": ["The spectrum is that of independent particles, without local fields or spin–orbit coupling. The free electrons' damping isn't calculated, but taken as 0.1 eV. The transitions between bands are smeared by 0.1 eV, and their lifetimes, which would smooth peaks and dips, are left out.", "A reflectance is a flat surface's at normal incidence, and the colour is that of its mirror reflection in daylight. They and ε are means over polarisations. The film is free-standing and has that mean ε, and the sunlight is AM1.5G. The sphere is far smaller than the wavelength, and a value for a range is a mean over photon energy.", "These are the figures of the magnetic order that is given, and can change much with that order. The plasma energy and colour can be far off if the moments are false.", "The lowest plasmon is taken as the first energy at which ε₁ rises through zero with an ε₂ under 2, or under 5 if that zero is sharp.", "The remaining notes are on the crystal's structure and ground state.", "r²SCAN can give a metal moments that are too large, or that the real one lacks, and can choose the wrong order."], "structure": {"cell": {"a": 2.943, "b": 3.004, "c": 12.876}, "sites": [["Mn", "2a", 0, 0, 0], ["Mn", "4j", 0.5, 0, 0.1874], ["B", "4i", 0, 0, 0.4334], ["B", "4j", 0.5, 0, 0.3585]], "relaxed_in": "r²SCAN", "starting_structure": "a calculated one from the Materials Project"}, "values": {"unscreened_plasma_energy_of_free_electrons_eV": 3.92, "least_unscreened_plasma_energy_over_polarisations_eV": 3.13, "polarisation_of_plasmon_and_onset": "along b", "lowest_plasmon_eV": null, "interband_onset_eV": null, "reflectance_percent": {"450 nm": 48, "550 nm": 51, "633 nm": 53, "650 nm": 53}, "permittivity_at_633_nm": {"ε1": 1.1, "ε2": 20}, "interband_ε2": {"0.5 eV": 58, "0.75 eV": 40, "1 eV": 31, "1.25 eV": 26, "1.5 eV": 24, "2 eV": 20, "3 eV": 12, "5 eV": 8.8}, "colour_CIELAB": {"L*": 77, "a*": -1, "b*": 3, "C*": 3}, "sunlight_absorbed_by_an_opaque_piece_percent": 44, "daylight_through_a_10_nm_film_percent": 24, "width_of_hyperbolic_range_eV": 0.0, "absorption_of_a_small_sphere_in_water_um2_per_um3": {"400 to 700 nm": 16, "700 to 1350 nm": 5.5}, "mean_interband_ε2_from_800_to_2500_nm": 34}, "ground_state": {"method": "r²SCAN", "program": "dft", "energy_above_hull_meV_per_atom": 20, "magnetic_order": "ferromagnetic"}, "notes_on_the_results": {"notes": ["The free electrons' plasma energy is 3.92 eV (4.2 along a, 4.4 along b and 3.1 along c). The plasmon is given for light polarised along b, where the crystal conducts best. That polarisation's ε₁ first rises through zero at 1.19 eV, but with an ε₂ of 25 that is too damped to count as a plasmon. That polarisation has no plasmon up to 24 eV.", "For light polarised along b, the ε₂ of the transitions between bands is already over 1 at 0.3 eV, the lowest energy that is looked at, so no onset is given.", "At 633 nm, depending on the polarisation, it reflects 52% along a, 55% along b and 52% along c, a contrast of 3 points.", "The absorption of a small sphere of it in water has no strong, clear peak between 0.5 and 5 eV, but rises to 49 μm² per μm³ by 5 eV. The sphere's plasmon needs ε₁ near −3.5 and a small ε₂.", "From 6.83 eV to 8 eV, the highest that is looked at, ε₁ is negative for one polarisation and positive for another, and that is the widest of several such stretches. But to count as hyperbolic it has to be larger in size than ε₂ in both, and no such range is 0.05 eV wide. Within that stretch it comes nearest at 7.48 eV, where ε is −0.12 + 7.2i along a, −1.7 + 6.9i along b and 2.0 + 6.7i along c."]}, "run_times": {"this_property": ["r²SCAN single point with independent-particle optics (7 atoms, 1,600 k-points, 37 empty bands, spin-polarised): 2.8 min on 16 vCPUs (AMD EPYC)."]}}